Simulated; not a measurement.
{"formula": "Rb3ScU2Se6", "space_group": "C2/m", "property": "Bader charges", "method": {"name": "r²SCAN+rVV10, with Bader's analysis of the density", "program": "our DFT code", "known_error": "In our tests on over 100 crystals, our DFT code's and VASP's mean charges of an element differed by 0.01 e in the median, and by about 0.3 e at most, in perchlorates, where our DFT code's match a calculation with all the electrons."}, "notes": ["A Bader charge is not an oxidation state: in a salt it's usually smaller, and in an alloy it also counts how the atoms share the space.", "Our own script averages the atoms' charges, and gives any maximum of the density on a bond between two like atoms of a non-metal or metalloid to those atoms.", "The values leave out spin–orbit coupling.", "The remaining notes are on the crystal's structure and ground state.", "A partly filled 5f shell has several states in r²SCAN, and a calculation can end in one that is up to 0.1 eV per atom above the lowest, with another gap and another ranking of the magnetic orders.", "The ground state's moments on uranium are the spins alone, without the orbital moments that spin–orbit coupling brings. The real moments on uranium, and their order, may be quite different, or they may vanish.", "r²SCAN puts the filled 5f levels of uranium too high and the empty ones too low, so the real gap may be much wider than r²SCAN's.", "r²SCAN+rVV10 can choose the wrong magnetic order, or give one to a crystal that really has none."], "caution": "The crystal's structure or ground state is in some doubt; see the notes after the results.", "structure": {"cell": {"a": 7.309, "b": 12.651, "c": 8.27, "beta": 107.16}, "sites": [["Rb", "2a", 0, 0, 0], ["Rb", "4g", 0, 0.3297, 0], ["Sc", "2d", 0, 0.5, 0.5], ["U", "4h", 0, 0.1661, 0.5], ["Se", "4i", 0.2509, 0, 0.6986], ["Se", "8j", 0.2234, 0.3421, 0.6969]], "relaxed_in": "r²SCAN+rVV10", "starting_structure": "a calculated one from the Alexandria database"}, "values": {"mean_charges_e": {"Rb": 0.78, "Sc": 1.8, "U": 1.84, "Se": -1.31}, "mean_basin_volumes_Å3": {"Rb": 28.2, "Sc": 11.5, "U": 22.8, "Se": 37.3}}, "ground_state": {"method": "r²SCAN+rVV10", "program": "our DFT code", "energy_above_hull_meV_per_atom": 11, "magnetic_order": "ferromagnetic", "kind_of_order_is_decided_in_this_method": false}, "notes_on_the_results": {"notes": ["The remaining notes are on the crystal's structure and ground state.", "The magnetic order is undecided, since an order that lay near or below parallel spins in rougher runs has no final run on this structure."]}, "run_times": {"this_property": ["Our DFT code, r²SCAN+rVV10 single point with Bader charges, with its SCF unconverged (24 atoms, 64 k-points, spin-polarised): 18 min on 16 vCPUs (Intel Xeon).", "Our DFT code, r²SCAN+rVV10 single point with Bader charges (24 atoms, 64 k-points, spin-polarised): 18 min on 32 vCPUs (Intel Xeon).", "Together these used 14 vCPU-hours."]}}